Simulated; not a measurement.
{"material": "amorphous Al₂SiO₅", "defect": "Ga in place of Al", "method": "These results are calculated by density functional theory, in the hybrid HSE06 unless a key names another functional. The film is modelled by 6 periodic cells, with no surface, which were chosen from 8 for a low energy, a wide gap and few dangling bonds. First the learned potential PET-MAD-S 1.6 quenched them from the melt at about 70 K/ps, with springs to keep hot anions from pairing. r²SCAN then aged each by keeping whichever of over 100 local disturbances lowered it, and r²SCAN+rVV10 relaxed it to zero stress. Plain r²SCAN then relaxed its atoms once more. Each site is a random Al atom of a cell. The film only relaxes about the defect, and isn't melted or annealed with it, so an impurity that was there during growth may be bonded otherwise. Our plane-wave PAW DFT code relaxed each charge at fixed volume and spin, first in r²SCAN (500 eV) from distorted starts and from the neighbouring charges' structures, and then in HSE06 (450 eV) from the best of those, at the k-point (¼, ¼, ¼), with Γ too for the band edges. Spin–orbit coupling and zero-point motion are left out. Charged cells have Kumagai and Oba's correction, and vertical levels that of Gake et al., both in our own code, with the film's dielectric constants from perturbation theory in r²SCAN, at Γ in one to three of its cells.", "known_error": "In our tests, mostly on vacancies, H and main-group guests in oxides and nitrides, a site's thermodynamic level in HSE06 moved by 0.05 eV in VASP at the same structures (root mean square), by 0.2 in a cell four times as large, and by 0.2 with 60% more starts, which moved a mean of six sites by 0.1. Most hardly moved, and a few by 1 eV or more. Those starts moved HSE06's vertical levels by 0.4 eV, and formation energies in both HSE06 and r²SCAN by 0.2, apart from two sites in Si₃N₄. Where we compared them, HSE06's gaps of such cells lay from about 1.5 eV under measured ones (SiO₂ and AlN) to about 1 over (Nb₂O₅), so whether a level near an edge is in a real film's gap isn't settled.", "check_against_measurements": "In HSE06, eleven vertical levels in amorphous oxides were 0.9 eV from measured absorption, photoemission and detrapping energies (root mean square), which misses our bar of 0.6, though an absorption also has the attraction that these leave out. The error in a change was 1.2 eV, against 2.1 for predicting none. HSE06's thermodynamic levels in two silicate glasses failed against redox potentials in melts: under 80% of pairs were in order, and changes were worse than predicting none. A melt compensates each charge and these cells don't, and the errors follow the defect's charge, by about 1 eV for each unit.", "warnings": ["Some of these results are doubtful; see the notes after them."], "definitions": "A level is the Fermi level at which two relaxed charges are equal in energy, whatever barrier lies between them. A vertical level keeps the atoms of its first charge, and has no attraction between electron and hole. Each method's edges are its own highest filled and lowest empty levels of the same cell with nothing added. They can be tail states, and they and the film's own traps can lie on the miscoordinated atoms that a fast quench leaves. U is the level at which a charge gains an electron less that at which it loses one. It is given only at sites where every carrier is on or beside the defect, and the spin on the Ga changes in both steps with no bond between anions made or broken, so its mean needn't be the difference of the mean levels. A carrier counts as spread if under about half of it lies in a sphere of 15 atoms' volume. So small a cell can't hold a shallow, hydrogen-like state. A state with no unpaired electron is spin-restricted. Each method has its own state of each charge, which is the lowest that it found, except that one with a spread carrier has to be 0.7 eV lower to count, and one with a carrier trapped elsewhere 0.5 eV. Charges that weren't tried can be lower, as the film itself can trap further carriers. A bond is any contact within 0.45 Å of the covalent radii's sum that no third atom bridges at over 80°. Formation energies have the Fermi level at the method's own valence edge, and exchange atoms with α-Ga and fcc Al. They leave out what the glass itself gained, where undoing the defect shows a gain. If the Ga held all the change, its formal valence would be the charge plus 3. An atom's spin or share is that in its Voronoi cell.", "charges_tried": ["+1", "0", "−1", "−2"], "site": "3 of 6", "place_angstrom": [0.73, 4.82, 7.98], "bonds_of_the_Al_that_was_there_in_r2scan": "O at 1.76, O at 1.77, O at 1.83, O at 1.98 Å", "the_host_cells_atoms_by_number_of_bonds_in_r2scan": {"Al": {"4": 16, "5": 12}, "O": {"2": 29, "3": 41}, "Si": {"4": 13, "5": 1}}, "structure_before_relaxing_made_from_the_r2scan_host": {"lattice_angstrom": [[10.836, -0.052, -0.068], [-0.042, 11.033, 0.379], [-0.039, 0.373, 11.604]], "positions_angstrom": {"Al1": [4.49, 10.91, 2.69], "Al2": [7.6, 1.71, 7.31], "Al3": [3.92, 1.87, 10.89], "Al4": [9.33, 0.58, 4.63], "Al5": [1.07, 10.72, 7.01], "Al6": [8.08, 1.33, 10.91], "Al7": [3.64, 9.95, 5.71], "Al8": [3.08, 2.95, 3.03], "Al9": [7.51, 7.66, 7.08], "Al10": [2.18, 7.51, 7.16], "Al11": [1.83, 11.22, 3.83], "Al12": [6.96, 8.62, 1.97], "Al13": [2.19, 4.21, 10.55], "Al14": [5.76, 9.87, 7.3], "Al15": [10.49, 7.97, 8.12], "Al16": [3.35, 7.99, 3.95], "Al17": [9.15, 9.67, 6.65], "Al18": [6.52, 4.99, 7.15], "Al19": [3.69, 4.76, 7.68], "Al20": [0.63, 6.58, 3.05], "Al21": [6.01, 3.89, 3.07], "Al22": [1.27, 1.67, 9.15], "Al23": [4.48, 9.98, 11.96], "Al24": [3.67, 1.08, 7.48], "Al25": [9.79, 9.84, 0.86], "Al26": [8.98, 8.54, 3.68], "Al27": [6.01, 0.95, 4.86], "O28": [10.24, 7.44, 3.68], "O29": [5.06, 4.54, 6.18], "O30": [5.78, 8.12, 7.89], "O31": [2.93, 9.26, 12.14], "O32": [4.68, 3.32, 11.36], "O33": [6.28, 11.39, 8.22], "O34": [3.66, 9.77, 3.82], "O35": [6.63, 1.58, 10.04], "O36": [5.32, 7.27, 10.34], "O37": [10.09, 2.98, 1.81], "O38": [1.07, 9.0, 7.48], "O39": [0.77, 4.08, 6.37], "O40": [5.44, 10.29, 5.57], "O41": [0.46, 4.22, 11.29], "O42": [1.55, 10.29, 2.42], "O43": [3.02, 5.22, 11.67], "O44": [6.98, 7.52, 0.69], "O45": [7.69, 6.14, 8.09], "O46": [8.68, 1.22, 3.03], "O47": [7.25, 7.9, 3.64], "O48": [4.18, 0.28, 0.52], "O49": [7.74, 1.16, 5.55], "O50": [2.31, 2.41, 10.42], "O51": [10.23, 0.45, 0.96], "O52": [0.27, 0.42, 9.72], "O53": [9.72, 9.72, 8.47], "O54": [9.01, 9.88, 4.8], "O55": [10.26, 11.16, 6.45], "O56": [3.3, 7.43, 8.5], "O57": [2.97, 8.24, 5.68], "O58": [4.37, 3.88, 2.26], "O59": [5.69, 5.25, 0.71], "O60": [5.45, 10.11, 10.52], "O61": [1.9, 0.93, 7.68], "O62": [3.3, 1.22, 3.03], "O63": [0.28, 3.15, 8.94], "O64": [5.45, 9.47, 1.87], "O65": [0.24, 5.54, 1.71], "O66": [1.48, 5.52, 4.14], "O67": [8.82, 10.72, 10.93], "O68": [1.76, 3.27, 1.99], "O69": [2.75, 5.69, 6.45], "O70": [9.67, 4.9, 9.25], "O71": [4.7, 1.49, 6.03], "O72": [7.65, 5.92, 10.69], "O73": [6.75, 6.55, 5.87], "O74": [0.23, 9.13, 12.43], "O75": [4.26, 1.16, 9.24], "O76": [7.45, 0.59, 0.84], "O77": [3.0, 3.52, 4.79], "O78": [11.04, 1.0, 3.51], "O79": [6.07, 0.63, 3.05], "O80": [3.57, 3.02, 7.27], "O81": [3.94, 10.32, 7.51], "O82": [6.73, 5.32, 3.59], "O83": [9.31, 7.89, 6.76], "O84": [5.51, 2.81, 4.39], "O85": [8.62, 9.25, 2.06], "O86": [2.08, 10.88, 5.56], "O87": [7.45, 9.45, 6.97], "O88": [6.99, 2.94, 2.04], "O89": [8.87, 1.14, 8.38], "O90": [9.55, 7.43, 9.52], "O91": [2.03, 7.73, 2.71], "O92": [0.68, 6.58, 7.8], "O93": [9.08, 2.73, 10.78], "O94": [2.31, 4.74, 8.9], "O95": [7.19, 3.38, 7.35], "O96": [5.13, 5.57, 8.38], "O97": [4.78, 7.05, 3.93], "Si98": [5.76, 0.45, 9.37], "Si99": [4.46, 3.11, 5.73], "Si100": [4.83, 7.16, 8.81], "Si101": [6.31, 6.68, 4.28], "Si102": [10.15, 1.42, 2.19], "Si103": [8.62, 6.16, 9.44], "Si104": [10.14, 3.61, 10.1], "Si105": [9.62, 10.96, 9.47], "Si106": [6.41, 6.71, 11.4], "Si107": [1.71, 8.96, 1.54], "Si108": [1.9, 4.72, 5.42], "Si109": [0.46, 4.01, 1.42], "Si110": [4.44, 4.26, 0.63], "Si111": [7.24, 1.39, 2.17], "Ga112": [0.73, 4.82, 7.98]}}, "gap_in_hse06_ev": 5.9, "gap_in_r2scan_ev": 4.75, "levels": [{"charges": "+1/0", "above_valence_edge_in_hse06_ev": 0.63, "below_conduction_edge_in_hse06_ev": 5.28, "above_valence_edge_in_r2scan_ev": -0.12, "notes_on_hse06": ["Here a carrier lies mainly on the film's atoms beyond the defect's first neighbours at charge +1, in a trap that the film has anyway or that the defect made."]}, {"charges": "0/−1", "above_valence_edge_in_hse06_ev": 5.0, "below_conduction_edge_in_hse06_ev": 0.9, "above_valence_edge_in_r2scan_ev": 4.02}, {"charges": "−1/−2", "above_valence_edge_in_hse06_ev": 3.68, "below_conduction_edge_in_hse06_ev": 2.22, "above_valence_edge_in_r2scan_ev": 2.91}, {"charges": "0/−2", "above_valence_edge_in_hse06_ev": 4.34, "below_conduction_edge_in_hse06_ev": 1.56, "above_valence_edge_in_r2scan_ev": 3.46}], "vertical_levels": [{"from_charge": "−1", "to_charge": "0", "above_valence_edge_in_hse06_ev": 2.74, "below_conduction_edge_in_hse06_ev": 3.17}, {"from_charge": "−1", "to_charge": "−2", "above_valence_edge_in_hse06_ev": 6.69, "below_conduction_edge_in_hse06_ev": -0.79, "notes_on_hse06": ["Here it lies within the conduction band."]}], "u_by_charge_in_hse06_ev": {"−1": -1.32}, "states_in_hse06": [{"charge": "+1", "unpaired_electrons": 1, "carriers": "some trapped elsewhere in the film", "lowest_of_the_charges_tried_at_fermi_levels": "below 0.63 eV", "formation_energy_in_r2scan_ev": 2.93, "correction_included_in_hse06_ev": 0.3, "bonds_of_the_added_Ga": "O at 1.83, O at 1.84, O at 1.92, O at 2.01 Å", "atoms_with_most_spin": [{"atom": "O81", "spin": 0.56, "from_the_added_atom_angstrom": 6.4, "bonds": "Al at 1.91, Al at 1.95, Al at 2.00 Å"}, {"atom": "O40", "spin": 0.44, "from_the_added_atom_angstrom": 7.5, "bonds": "Al at 1.82, Al at 1.84, Al at 1.91 Å"}], "other_minima": [{"uncorrected_energy_over_this_in_hse06_ev": 0.6, "unpaired_electrons": 1}], "unpaired_electrons_tried_in_either_method": [1], "starts": {"HSE06": 3, "r²SCAN": 9}, "largest_force_ev_per_angstrom": 0.016, "relaxed_positions_of_atoms_that_moved_over_0.15_angstrom": {"Al13": [2.34, 4.15, 10.64], "Al24": [3.67, 1.24, 7.48], "O32": [4.27, 3.49, 11.22], "O40": [5.32, 10.38, 5.72], "O43": [2.87, 5.38, 11.79], "O87": [7.45, 9.39, 6.77], "Si110": [4.3, 4.38, 0.66]}}, {"charge": "0", "unpaired_electrons": 0, "lowest_of_the_charges_tried_at_fermi_levels": "above 0.63 eV and below 4.34 eV", "formation_energy_in_r2scan_ev": 2.8, "bonds_of_the_added_Ga": "O at 1.82, O at 1.83, O at 1.91, O at 2.04 Å", "unpaired_electrons_tried_in_either_method": [0], "starts": {"HSE06": 1, "r²SCAN": 9}, "largest_force_ev_per_angstrom": 0.015}, {"charge": "−1", "unpaired_electrons": 1, "carriers": "on or beside the defect", "formation_energy_in_r2scan_ev": 6.82, "correction_included_in_hse06_ev": 0.21, "bonds_of_the_added_Ga": "O at 1.86, O at 1.88, O at 2.08 Å", "atoms_with_most_spin": [{"atom": "Ga112", "spin": 0.58}], "unpaired_electrons_tried_in_either_method": [1], "starts": {"HSE06": 1, "r²SCAN": 16}, "largest_force_ev_per_angstrom": 0.032, "relaxed_positions_of_atoms_that_moved_over_0.15_angstrom": {"Al6": [8.07, 1.18, 10.96], "Al12": [6.85, 8.64, 2.1], "Al13": [2.03, 4.21, 10.44], "Al15": [10.53, 7.91, 7.97], "O32": [4.73, 3.14, 11.36], "O36": [5.09, 7.35, 10.32], "O39": [0.88, 4.0, 6.09], "O43": [3.07, 5.09, 11.51], "O44": [6.35, 7.55, 0.92], "O51": [10.21, 0.29, 1.1], "O52": [0.29, 0.25, 9.64], "O53": [9.62, 9.55, 8.51], "O59": [5.8, 5.08, 0.35], "O63": [0.06, 3.05, 9.09], "O64": [5.42, 9.6, 1.98], "O66": [1.67, 5.62, 4.04], "O69": [2.87, 5.69, 6.36], "O70": [8.95, 4.66, 9.89], "O72": [7.67, 6.76, 10.67], "O77": [3.15, 3.57, 4.7], "O85": [8.57, 9.09, 2.04], "O90": [9.91, 7.05, 9.36], "O92": [0.73, 6.7, 7.34], "O93": [9.24, 2.4, 11.01], "O94": [2.19, 4.73, 8.8], "Si104": [9.99, 3.53, 10.25], "Si106": [6.23, 6.87, 11.36], "Si108": [2.03, 4.77, 5.31], "Si110": [4.5, 4.15, 0.47], "Ga112": [0.44, 4.89, 7.69]}}, {"charge": "−2", "unpaired_electrons": 0, "carriers": "on or beside the defect", "lowest_of_the_charges_tried_at_fermi_levels": "above 4.34 eV", "formation_energy_in_r2scan_ev": 9.73, "correction_included_in_hse06_ev": 0.68, "bonds_of_the_added_Ga": "O at 1.76, Al at 2.82 Å", "other_minima": [{"uncorrected_energy_over_this_in_hse06_ev": 0.34, "unpaired_electrons": 0}], "unpaired_electrons_tried_in_either_method": [0, 2], "starts": {"HSE06": 2, "r²SCAN": 23}, "largest_force_ev_per_angstrom": 0.025, "relaxed_positions_of_atoms_that_moved_over_0.15_angstrom": {"Al5": [1.09, 10.92, 7.04], "Al7": [3.67, 10.09, 5.67], "Al10": [2.36, 8.08, 7.36], "Al12": [6.83, 8.62, 2.1], "Al15": [10.55, 8.0, 7.89], "Al16": [3.16, 7.86, 4.09], "Al19": [3.58, 4.7, 7.79], "Al20": [0.69, 6.78, 3.07], "O29": [5.23, 4.51, 6.05], "O31": [2.9, 9.3, 11.93], "O34": [3.51, 9.77, 3.83], "O37": [10.19, 2.91, 1.91], "O38": [1.1, 9.29, 7.72], "O39": [0.26, 4.81, 5.72], "O42": [1.63, 10.38, 2.24], "O44": [6.55, 7.44, 0.95], "O51": [10.2, 0.32, 1.04], "O52": [0.3, 0.3, 9.54], "O53": [9.56, 9.57, 8.5], "O56": [3.3, 7.57, 8.67], "O57": [3.13, 8.4, 5.84], "O58": [4.53, 3.83, 2.19], "O59": [5.89, 5.02, 0.37], "O61": [1.91, 1.14, 7.66], "O63": [0.13, 3.12, 9.06], "O65": [0.38, 5.43, 2.05], "O66": [1.77, 6.55, 4.48], "O69": [2.85, 5.54, 6.5], "O70": [9.06, 4.68, 9.76], "O72": [7.82, 6.71, 10.67], "O77": [3.2, 3.36, 4.66], "O80": [3.75, 3.03, 7.29], "O84": [5.74, 2.76, 4.39], "O90": [10.03, 7.02, 9.22], "O91": [2.05, 7.84, 2.53], "O92": [0.93, 7.01, 7.04], "O93": [9.28, 2.48, 10.99], "O94": [2.49, 4.76, 9.08], "Si107": [1.73, 9.02, 1.39], "Si108": [1.42, 5.88, 5.94], "Si110": [4.54, 4.16, 0.55], "Ga112": [-0.64, 3.31, 5.54]}}], "notes_on_the_results": {"warnings": ["HSE06 often shares a hole between two O in silica, as at five of our six sites of Al there, where spin resonance finds it on one."]}}